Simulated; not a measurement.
{"formula": "SrZnMnF6", "space_group": "P312", "property": "effective masses", "method": {"name": "r²SCAN+U without spin–orbit coupling or phonons, as the bare bands' conductivity masses, averaged over each edge's carriers at 300 K", "program": "The DFT code and BoltzTraP2 26.3.1"}, "notes": ["A carrier's mass is the harmonic mean over directions.", "The distance to the next band is the least at one k-point, among the states within 0.1 eV of the edge.", "A density-of-states mass is that of one band with both spins which would hold as many carriers.", "The moments are held in their order, which a real crystal may have lost at 300 K. Another order, even of nearly the same energy, can halve or double a heavy mass.", "These masses can depend strongly on the U, and with the same U two codes differed by a quarter in one of our tests. Real carriers in such a crystal may hop as small polarons, which are left out.", "Coordinates of k are in the reciprocal axes of the conventional cell.", "The remaining notes are on the crystal's structure and ground state.", "In our tests on five chlorides and bromides, the gap in r²SCAN with a U was up to 1.5 eV too narrow. We have tested no fluoride, whose gap may be several eV too narrow.", "r²SCAN+U can choose the wrong magnetic order, or give one to a crystal that really has none."], "caution": "Some of these results are doubtful; see the notes after them.", "structure": {"cell": {"a": 5.428, "c": 5.188}, "sites": [["Sr", "1a", 0, 0, 0], ["Zn", "1d", "1/3", "2/3", 0.5], ["Mn", "1f", "2/3", "1/3", 0.5], ["F", "6l", 0.0114, 0.3654, 0.283]], "relaxed_in": "r²SCAN+U (U = 1.7 eV on Mn)", "starting_structure": "a calculated one from the Alexandria database"}, "values": {"electron_mass_mₑ": 0.54, "electron_masses_by_direction_mₑ": {"in the ab plane": 0.53, "along c": 0.57}, "electron_density_of_states_mass_mₑ": 0.34, "effective_density_of_conduction_states_at_300_K_per_cm3": 5e+18, "conduction_bottom_at": "Γ", "distance_to_the_next_conduction_band_of_its_spin_eV": 3.71, "distance_to_the_conduction_bottom_of_the_other_spin_eV": 0.3, "hole_mass_mₑ": 25, "hole_masses_by_direction_mₑ": {"in the ab plane": 23, "along c": 33}, "hole_density_of_states_mass_mₑ": 14, "effective_density_of_valence_states_at_300_K_per_cm3": 1.3e+21, "valence_top_at": "near k = (0.66, −0.32, 0.15)", "distance_to_the_next_valence_band_of_its_spin_eV": 0.0, "distance_to_the_valence_top_of_the_other_spin_eV": 2.11}, "ground_state": {"method": "r²SCAN+U", "program": "dft", "energy_above_hull_meV_per_atom": 27, "magnetic_order": "ferromagnetic", "kind_of_order_is_decided_in_this_method": false}, "notes_on_the_results": {"notes": ["The remaining notes are on the crystal's structure and ground state.", "The magnetic order is undecided, since the lowest states are too close to rank with confidence.", "The gap depends on the order: in r²SCAN+U and on the same k-points, another state, with opposed spins and no net moment, has a gap that is 0.17 eV wider."], "on_the_method": {"known_error": "We have no test on magnets or on bands as narrow as its holes', whose masses depend strongly on the functional and the U, and whose real carriers often hop as small polarons."}}, "run_times": {"this_property": ["r²SCAN+U single point with band energies, 5 runs (9 atoms, 392 k-points, spin-polarised): from 14 s (bands at 65 k-points) to 32 s (bands at 320 k-points) on 16 vCPUs (AMD EPYC), summing to 97 s.", "r²SCAN+U single point with band energies (9 atoms, 392 k-points, bands at 1 k-point, spin-polarised): 23 s on 4 vCPUs (AMD EPYC).", "BoltzTraP2, band interpolation and Boltzmann transport (9 atoms, 4 bands, 182 irreducible k-points): 6 s on 4 vCPUs (AMD EPYC).", "Together these used 28 vCPU-minutes."]}}